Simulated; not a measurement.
{"formula": "La2Mn2O3Se2", "space_group": "I4/mmm", "property": "magnetic ground state among collinear orders", "method": {"name": "r²SCAN", "program": "dft", "known_error": "On insulators without a U in our tests, it told rightly whether a magnet has a net moment or is an antiferromagnet in 124 of 135, missed measured ordered moments by 0.4 μB on average, and gave an order to 9 of 22 that really have none."}, "notes": ["The moments are spins alone, and a site's is that within a sphere whose radius is about 0.4 of its atom's shortest bond."], "caution": "Some of these results are doubtful; see the notes after them.", "values": {"magnetic_order": "antiferromagnetic", "kind_of_order_is_decided_in_this_method": true, "net_moment_μB_per_formula_unit": 0.0, "site_moments_μB": {"Mn": [3.92, -3.92]}, "list_of_orders": [{"order": "the ground state's order (spins opposed in all of the Mn–Mn pairs at 2.94 Å, none at 4.15 Å and none at 9.49 Å)", "energy_meV_per_magnetic_atom": -163}, {"order": "spins opposed in all of the Mn–Mn pairs at 2.94 Å, none at 4.15 Å and all at 9.49 Å", "energy_meV_per_magnetic_atom": -163}, {"order": "spins opposed in half of the Mn–Mn pairs at 2.94 Å, all at 4.15 Å and all at 9.49 Å", "energy_meV_per_magnetic_atom": -121}, {"order": "spins opposed in half of the Mn–Mn pairs at 2.94 Å, all at 4.15 Å and none at 9.49 Å", "energy_meV_per_magnetic_atom": -121}, {"order": "parallel spins", "energy_meV_per_magnetic_atom": 0}]}, "structure": {"cell": {"a": 4.11, "c": 19.157}, "sites": [["La", "4e", 0, 0, 0.1867], ["Mn", "4c", 0, 0.5, 0], ["O", "2a", 0, 0, 0], ["O", "4d", 0, 0.5, 0.25], ["Se", "4e", 0, 0, 0.4011]], "relaxed_in": "r²SCAN", "starting_structure": "a calculated one from the Materials Project"}, "measured": ["The measured magnetic order is antiferromagnetic, in a G-type pattern, at 6 K, by neutron powder diffraction (Ni et al., Physical Review B, 2010).", "The measured ordered moment of its Mn atoms is 4.15 μB, at 6 K, by neutron powder diffraction (Ni et al., Physical Review B, 2010).", "A real order can be non-collinear, or repeat over a longer distance than any of the few arrangements that are calculated.", "An ordered moment that is measured by neutrons includes the orbital part, and in an antiferromagnet is lowered by zero-point fluctuations of the spins, while a calculated one is the spin within a sphere."], "ground_state": {"method": "r²SCAN", "program": "dft", "energy_above_hull_meV_per_atom": 0}, "notes_on_the_results": {"notes": ["By their coarse meshes of k-points, the list's energies can be several meV off.", "Spins are opposed in all of the Mn–Mn pairs at 2.91 Å and in none at 4.11 Å. The spins form alternating (100) layers, 2.1 Å apart. The pairs that O bridges at over 140° are Mn–O–Mn at 4.11 Å (180°), all parallel.", "This is the lowest state found from nine collinear starts. The list's distances and energies, per Mn, are from rougher runs with fewer k-points, on the structure relaxed from parallel spins. With the two compared states relaxed and with the full k-points, this state lies 172 meV per Mn below parallel spins. The list leaves out further states, from −108 up.", "Without a U, the gap in r²SCAN of a compound with moments on an open d shell can be several times too narrow."]}}